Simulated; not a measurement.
{"formula": "Sr3MnAs3", "space_group": "Pnma", "property": "orbital make-up of the electronic states", "method": {"name": "r²SCAN+rVV10, with Löwdin's projections of the states", "program": "our DFT code", "known_error": "In our tests on 61 crystals, our DFT code and VASP agreed within 0.05 eV on a centre and 1 point on a share nine times in ten, but another choice of orbitals often changes a share by 10 to 60% of itself, and typically moves a centre by 0.1 eV, or by 0.3 for an early metal's d and 0.7 for a metal's p."}, "notes": ["Our DFT code projects the states on free atoms' orbitals, made orthogonal by Löwdin's method, and our own script averages over energy, so counts and shares are approximate.", "A shell's centre is the mean energy of the middle 80% of its filled states, over all its element's atoms, and its marks are the means around their 10% and 90% points. Its count includes its share of the bonds, so a formally empty shell has one too.", "Energies are from the Fermi level, and states are counted down to −12 eV, or −17 for As 4s and As 4p. A shell may have gaps between its marks, so its centre is a mean and needn't be a level. Weight in a distant band can pull a mark far out, and the centre too.", "Densities of states are of both spins, and are converged to about 5%, except beside narrow peaks and in dips. Those at the Fermi level are averaged over about 0.1 eV, so beside a steep edge they take in its tail.", "The rest of the states lies in shells that aren't named, such as most elements' outer s, or in no orbital, as between the atoms. Most metals' empty p shells aren't projected on, so their neighbours' counts and shares take in part of that weight.", "The empty d shell of Sr is projected on for the shares, and not for the counts.", "The d shell of Sr is wide enough to take in part of the neighbours' states, so its weight at the Fermi level can be too high.", "The remaining notes are on the crystal's structure and ground state.", "r²SCAN+rVV10 can give a metal moments that are too large, or that the real one lacks, and can choose the wrong order."], "structure": {"cell": {"a": 12.681, "b": 4.446, "c": 13.835}, "sites": [["Sr", "4c", 0.073, 0.25, 0.1058], ["Sr", "4c", 0.2769, 0.25, 0.2854], ["Sr", "4c", 0.3594, 0.25, 0.9913], ["Mn", "4c", 0.0527, 0.25, 0.7037], ["As", "4c", 0.0335, 0.25, 0.3434], ["As", "4c", 0.1003, 0.25, 0.8826], ["As", "4c", 0.234, 0.25, 0.6232]], "relaxed_in": "r²SCAN+rVV10", "starting_structure": "a calculated one from the Alexandria database"}, "values": {"filled_shells": {"Mn 3d": {"electrons_per_atom": 5.4, "centre_eV": -3.09, "lower_mark_eV": -3.8, "upper_mark_eV": -1.2}, "As 4s": {"electrons_per_atom": 1.8, "centre_eV": -9.82, "lower_mark_eV": -10.4, "upper_mark_eV": -8.6}, "As 4p": {"electrons_per_atom": 4.7, "centre_eV": -1.63, "lower_mark_eV": -3.2, "upper_mark_eV": -0.6}}, "states_at_the_fermi_level_per_eV_per_atom": 0.28, "mean_states_per_eV_per_atom_in_ranges_from_the_fermi_level": {"−1.5 to 0 eV": 0.84, "−0.3 to 0 eV": 0.39, "0 to 0.3 eV": 0.29, "0 to 1.5 eV": 0.15}, "shares_at_the_fermi_level_percent": {"As 4p": 66, "Sr 4d": 17, "Mn 3d": 12, "As 4s": 1, "the rest": 4}, "states_at_the_fermi_level_per_eV_per_atom_of_its_element": {"Sr 4d": 0.11, "Mn 3d": 0.23, "As 4s": 0.006, "As 4p": 0.43}}, "ground_state": {"method": "r²SCAN+rVV10", "program": "our DFT code", "energy_above_hull_meV_per_atom": 57, "magnetic_order": "ferromagnetic"}, "notes_on_the_results": {"notes": ["Within 1.5 eV of the Fermi level the density of states, per eV and atom and averaged over about 0.1 eV, is highest (1.38) at −1.15 eV. It stays above half of that from −1.98 to −0.63 eV, which reaches beyond those 1.5 eV. Unaveraged, it is under 0.002, as in a gap or a very light band, from about +0.83 to +1.13 eV."]}, "run_times": {"this_property": ["Our DFT code, r²SCAN+rVV10 single point with density of states, 2 runs (28 atoms, 72 k-points, 450-point k-mesh for the density of states, spin-polarised): 18 to 21 min each on 16 vCPUs (AMD EPYC).", "Of these, the runs added for the analysis of the shells (methods run: r²SCAN+rVV10) used 4.9 vCPU-hours.", "Of these, the runs added for the analysis of the Fermi level (methods run: r²SCAN+rVV10) used 5.6 vCPU-hours.", "A calculation may also rest on runs that weren't added for it."]}}